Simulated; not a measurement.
{"fragment": "cyclo[C(CHC)CCCHCH]", "formula": "C7H3", "covered_by": "O*, 12 in the cell, or 8.9 a nm²", "face": "Ru(10-15)", "about": "Part of a network of reactions for the thermal atomic layer deposition of Ru on itself. The slab was cut from the crystal at rev-vdW-DF2's lattice (a = 2.711, c = 4.276 Å), and is 7.2 Å thick, with its lowest 50% of atoms held. It has narrow (0001) terraces, between steps of both close-packed sorts. In rev-vdW-DF2's tests of this slab with Cl, CO and an adatom, a finer k-mesh than the energies' moved an energy of adsorption by up to 0.01 eV (0.6%), a wider cell (where the site was the same) by 0.01 eV (0.6%), and more held layers by 0.13 eV (7.0%), where the percentages are of those energies' mean size.", "method": "Plane-wave PAW DFT in our DFT code. rev-vdW-DF2 made the structures and vibrations, from starts that learned potentials proposed, and r²SCAN+rVV10, optB88-vdW and RPBE are single points on those structures. optB88-vdW is close kin to rev-vdW-DF2, so their agreement shows little. RPBE has no dispersion, so it binds large fragments too weakly, to the slab and to each other. A star marks what is adsorbed. Energies are electronic, with no zero-point energy unless they say so. PET-MAD ran with D3 dispersion. The slab is Ru80, with its lowest 40 atoms held, in a cell of 1.35 nm² by 25 Å, with a dipole correction. Its k-mesh is 2×2 shifted for structures and 3×3 for energies, which are extrapolated from a Gaussian smearing of 0.2 eV. Each energy had a search for lower electronic states. rev-vdW-DF2's also tested for a magnet, and the other methods have spin only where it found one. In a bond or a structure the slab's atoms are marked (s) and the layer's (l), and z is from the slab's highest atom under the layer alone. Atoms count as bonded within 1.22 times the sum of their covalent radii plus 0.1 Å, and hollows of different stacking aren't told apart. Wavenumbers are with the slab held still, so by the reduced mass the stretch of a bond to one of its atoms is too low, by up to about half where that atom is much the lighter. The layer is held still too, so the stretch of a heavy atom's bond to one of its light atoms can be several times too low. The layer's copies are spectators, and whatever the equation names is added to them. Every structure has that same count, which stay whole on the slab but are arranged anew, and its energy is taken against the layer alone, as its own search arranged it, which needn't be the lowest way. What is added can squeeze the spectators into the rest of a small cell, which can cost more than on a wide face at this coverage. Only a metal atom that is added, bare or in a complex, may bond to spectators, and not if one of its ligands is their like. Any other bond to one counts as another species, and so as another step. Whether such a layer would form, or last at a process's temperature, isn't tested here.", "the_layer_alone_in_rev-vdW-DF2": {"copies_by_their_bonds": {"O to 3 Ru": 8, "O to 2 Ru": 4}}, "known_errors": ["Against 9 binding energies of H, O and small molecules on Ru, Rh and Ir, derived from measurements, the mean absolute error was 0.33 eV (29% of the mean size) in rev-vdW-DF2, 0.49 (43%) in r²SCAN+rVV10, 0.33 (29%) in optB88-vdW and 0.29 (25%) in RPBE. In rev-vdW-DF2, all of them were too strong. RPBE's error is mostly that of NH₃ and two alkanes, which it binds too weakly or not at all. In rev-vdW-DF2, 7 differences between them of over 0.2 eV (0.61 on average) were 25% off, and 100% had the right sign. So rev-vdW-DF2 missed our pass mark (0.2 eV and 25%, with differences under 50% off and 85% right in sign). Trends between faces are barely tested. No measured case had a halogen, a precursor or a large ligand, or was on Mo or a compound.", "That check is of clean faces. Among spectators only two values were checked, water's binding among O on Ru and CO's barrier to burning among O on Rh (with 0.44 of a layer, against the measured 0.5), and the mean absolute error was 0.18 eV (20% of the mean size) in rev-vdW-DF2, 0.33 (37%) in r²SCAN+rVV10, 0.18 (21%) in optB88-vdW and 0.27 (30%) in RPBE. These are too few for a pass.", "A lower arrangement may exist. A fragment that is no step's reactant has seldom had such a start.", "Of 161 random states and tops on covered faces, a search twice as long from another seed found one lower by over 0.1 eV for 29 (18%), by 1.12 eV at most, and only a higher one for 25. It found one for 1 of the 2 that had none.", "In 14 random cases with no spin in the narrower cells, VASP's r²SCAN+rVV10 gave the saddles' heights over their two ends within 0.008 eV of this program's on average (1.0% of their mean size), and 0.04 eV at worst."], "search": "The learned potential PET-MAD relaxed 64 starts, and then 32 changes to the lowest. Some were set aside, as it bonded to a spectator (11 starts); a spectator rose out of contact with the slab (2 starts); it broke up (1 start). Another learned potential relaxed the lowest again. DFT relaxed 6 of the proposed structures. The given state is from one that was taken from the path of a step.", "reaction": "7 CH4(g) → cyclo[C(CHC)CCCHCH]* + 12.5 H2(g)", "its_energy_eV": {"covered": {"rev-vdW-DF2": 8.38, "r²SCAN+rVV10": 9.44, "optB88-vdW": 8.62, "RPBE": 11.18, "range": "2.80 eV, 30% of their mean size (1.06 eV without RPBE)", "signs": "agree"}, "clean": {"rev-vdW-DF2": 6.56, "r²SCAN+rVV10": 7.46, "optB88-vdW": 6.85, "RPBE": 9.2}}, "rise_from_the_clean_face_eV": {"rev-vdW-DF2": 1.82, "r²SCAN+rVV10": 1.98, "optB88-vdW": 1.77, "RPBE": 1.98, "range": "0.21 eV, 11% of their mean size (0.21 eV without RPBE)", "signs": "agree"}, "in_rev-vdW-DF2": {"bonded": "C to 3 Ru (×2); C to 1 Ru (×4); C to 2 Ru", "bonded_on_the_clean_face": "C to 3 Ru (×2); C to 1 Ru (×4); C to 2 Ru", "bonds_to_the_slab_Å": {"C1–Ru(s)": [2.03, 2.04, 2.08], "C2–Ru(s)": [2.23], "C4–Ru(s)": [2.22], "C5–Ru(s)": [2.01, 2.21, 2.3], "C6–Ru(s)": [2.13, 2.14], "C7–Ru(s)": [2.26], "C9–Ru(s)": [2.39]}, "own_bonds_Å": {"C1–C2": 1.46, "C2–C4": 1.44, "C4–C5": 1.48, "C5–C6": 1.46, "C6–C7": 1.46, "C4–C9": 1.46, "C7–C9": 1.44}, "bader_charge_e": -1.09, "bader_charges_e": {"C1": -0.47, "C2": -0.07, "C4": -0.08, "C5": -0.35, "C6": -0.25, "C7": -0.08, "C9": -0.09}, "work_function_eV": {"the_layer_alone": 6.38, "with_it": 5.84}, "wavenumbers_cm-1": "173 233 277 319 357 376 396 437 455 559 566 614 684 785 805 842 878 953 980 1022 1073 1107 1141 1222 1276 1298 1376 3038 3100 3120", "to_the_nearest_spectators_Å": ["C5–O(l) 2.88", "C2–O(l) 2.91", "C7–O(l) 2.92"], "structure_Å": "C1 0.00 0.00 -0.11; C2 0.61 0.69 1.03; H3 0.95 0.17 1.93; C4 0.45 2.12 1.01; C5 -0.50 2.75 0.06; C6 -0.64 4.17 0.38; C7 0.34 4.44 1.43; H8 0.39 5.35 2.02; C9 1.00 3.22 1.80; H10 1.66 3.11 2.66; Ru(s) 0.14 1.37 -1.67; Ru(s) 0.49 -1.35 -1.56; Ru(s) -1.87 -0.31 -0.84; Ru(s) 2.28 1.60 -0.14; Ru(s) -0.11 4.05 -1.68; Ru(s) -2.29 2.41 -0.80; Ru(s) -2.24 5.10 -0.70; Ru(s) 2.01 4.28 -0.09; O(l) -3.15 2.32 1.09; O(l) 3.49 0.38 0.85; O(l) 2.88 5.76 0.87"}, "run_times": ["a search for a fragment's layers with the learned potential PET-MAD (112 atoms): 3,385 s on 16 vCPUs (AMD EPYC).", "anneals by molecular dynamics, and relaxations with a learned potential, and not DFT (92 atoms): 122 s on one shared H100.", "relaxations with a learned potential, and not DFT, 2 runs (92 to 102 atoms): 2 to 3 s each on one shared H100.", "rev-vdW-DF2 relaxation of a slab in our DFT code, 11 runs (92 to 102 atoms): 36 to 433 s each on 16 vCPUs (AMD EPYC, Intel Xeon).", "rev-vdW-DF2 single point on a slab in our DFT code, with a search for lower electronic states, 4 runs (92 to 102 atoms): 26 to 1,300 s each on 16 vCPUs (AMD EPYC, Intel Xeon).", "a search for a fragment's poses with the learned potential PET-MAD (90 atoms): 652 s on 16 vCPUs (AMD EPYC).", "a search for a fragment's poses among spectators with the learned potential PET-MAD (102 atoms): 443 s on 16 vCPUs (Intel Xeon).", "r²SCAN+rVV10 single point on a slab in our DFT code, with a search for lower electronic states, 2 runs (92 to 102 atoms): 339 to 371 s each on 16 vCPUs (AMD EPYC, Intel Xeon).", "optB88-vdW single point on a slab in our DFT code, with a search for lower electronic states, 2 runs (92 to 102 atoms): 96 to 192 s each on 16 vCPUs (Intel Xeon).", "RPBE single point on a slab in our DFT code, with a search for lower electronic states, 2 runs (92 to 102 atoms): 118 to 131 s each on 16 vCPUs (Intel Xeon).", "rev-vdW-DF2 force constants of an adsorbate by finite differences in our DFT code, 2 runs (102 atoms): 1,041 to 1,070 s each on 16 vCPUs (AMD EPYC, Intel Xeon)."]}